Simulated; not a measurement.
{"formula": "Ba3In2WO9", "space_group": "Immm", "property": "orbital make-up of the electronic states", "method": {"name": "r²SCAN, with Löwdin's projections of the states", "program": "our DFT code", "known_error": "In our tests on 61 crystals, our DFT code and VASP agreed within 0.05 eV on a centre and 1 point on a share nine times in ten, but another choice of orbitals often changes a share by 10 to 60% of itself, and typically moves a centre by 0.1 eV, or by 0.3 for an early metal's d and 0.7 for a metal's p."}, "notes": ["Our DFT code projects the states on free atoms' orbitals, made orthogonal by Löwdin's method, and our own script averages over energy, so counts and shares are approximate.", "A shell's centre is the mean energy of the middle 80% of its filled states, over all its element's atoms, and its marks are the means around their 10% and 90% points. Its count includes its share of the bonds, so a formally empty shell has one too.", "What a shell has below the lowest energy that is counted, as in the 2s bands of N, O and F, is left out, so its count can be short.", "Energies are from the valence-band top, and states are counted down to −12 eV, or −17 for Ba 5p and In 5s. A shell may have gaps between its marks, so its centre is a mean and needn't be a level. Weight in a distant band can pull a mark far out, and the centre too.", "The shares of the highest filled and the lowest empty state are means over any states that are degenerate with them. Those within 0.3 eV can differ, since a flatter band nearby can outweigh that state.", "The rest of the states lies in shells that aren't named, such as most elements' outer s, or in no orbital, as between the atoms. Most metals' empty p shells aren't projected on, so their neighbours' counts and shares take in part of that weight.", "The empty d shell of Ba is projected on for the shares, and not for the counts.", "The d shell of Ba is wide enough to take in part of the neighbours' states, so its weight in the filled states can be too high.", "These states are calculated without spin–orbit coupling, which would split Ba 5p, In 5p and W 5d.", "The remaining notes are on the crystal's structure and ground state.", "The gap in r²SCAN is typically 20 to 30% too narrow, by our tests."], "caution": "The crystal's structure or ground state is in some doubt; see the notes after the results.", "structure": {"cell": {"a": 5.891, "b": 8.334, "c": 17.685}, "sites": [["Ba", "4g", 0, 0.234, 0], ["Ba", "8l", 0, 0.2586, 0.3383], ["In", "2b", 0, 0.5, 0.5], ["In", "2c", 0.5, 0.5, 0], ["In", "4i", 0, 0, 0.1701], ["W", "4j", 0.5, 0, 0.3332], ["O", "4h", 0, 0.2424, 0.5], ["O", "8l", 0, 0.2694, 0.1714], ["O", "8m", 0.2495, 0, 0.0872], ["O", "8m", 0.2636, 0, 0.2563], ["O", "8m", 0.2713, 0, 0.4095]], "relaxed_in": "r²SCAN", "starting_structure": "a calculated one from the Materials Project"}, "values": {"filled_shells": {"Ba 5p": {"electrons_per_atom": 5.9, "centre_eV": -10.98, "lower_mark_eV": -11.2, "upper_mark_eV": -10.2}, "In 5s": {"electrons_per_atom": 0.5, "centre_eV": -5.55, "lower_mark_eV": -6.9, "upper_mark_eV": -2.8}, "In 5p": {"electrons_per_atom": 0.7, "centre_eV": -3.69, "lower_mark_eV": -7.8, "upper_mark_eV": -1.5}, "W 5d": {"electrons_per_atom": 3.1, "centre_eV": -4.72, "lower_mark_eV": -6.0, "upper_mark_eV": -3.9}, "O 2p": {"electrons_per_atom": 5.1, "centre_eV": -2.28, "lower_mark_eV": -5.1, "upper_mark_eV": -0.8}}, "shares_within_0.3_eV_of_the_valence_band_top_percent": {"O 2p": 92, "Ba 5d": 1, "In 5p": 1, "the rest": 5}, "shares_within_0.3_eV_of_the_conduction_band_bottom_percent": {"W 5d": 61, "O 2p": 25, "Ba 5d": 7, "In 5p": 1, "the rest": 5}, "shares_of_the_highest_filled_state_percent": {"O 2p": 94, "the rest": 5}, "shares_of_the_lowest_empty_state_percent": {"W 5d": 62, "O 2p": 22, "Ba 5d": 9, "In 5p": 1, "the rest": 5}}, "ground_state": {"method": "r²SCAN", "program": "our DFT code", "energy_above_hull_meV_per_atom": 0, "magnetic_order": "none"}, "notes_on_the_results": {"notes": ["The highest energy at which Ba 5p holds most of the states is −10.70 eV, and the next band begins 3.80 eV above that.", "The remaining notes are on the crystal's structure and ground state.", "Learned potentials relaxed some other structures of this formula and put them higher, and DFT didn't calculate them, so one may still be lower."]}, "run_times": {"this_property": ["Our DFT code, r²SCAN single point with density of states, 2 runs (30 atoms, 5×5×5 k-mesh, 10×10×10 k-mesh for the density of states): 1.7 to 1.9 min each on 16 vCPUs (AMD EPYC).", "Of these, the runs added for the analysis of the shells (methods run: r²SCAN) used 27 vCPU-minutes.", "Of these, the runs added for the analysis of the band edges (methods run: r²SCAN) used 30 vCPU-minutes.", "A calculation may also rest on runs that weren't added for it."]}}